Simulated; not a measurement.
{"formula": "C4H9N7", "space_group": "P2_1/m", "property": "orbital make-up of the electronic states", "method": {"name": "r²SCAN+rVV10, with Löwdin's projections of the states", "program": "our DFT code", "known_error": "In our tests on 61 crystals, our DFT code and VASP agreed within 0.05 eV on a centre and 1 point on a share nine times in ten, but another choice of orbitals often changes a share by 10 to 60% of itself, and typically moves a centre by 0.1 eV, or by 0.3 for an early metal's d and 0.7 for a metal's p."}, "notes": ["Our DFT code projects the states on free atoms' orbitals, made orthogonal by Löwdin's method, and our own script averages over energy, so counts and shares are approximate.", "A shell's centre is the mean energy of the middle 80% of its filled states, over all its element's atoms, and its marks are the means around their 10% and 90% points. Its count includes its share of the bonds, so a formally empty shell has one too.", "What a shell has below the lowest energy that is counted, as in the 2s bands of N, O and F, is left out, so its count can be short.", "Energies are from the valence-band top, and states are counted down to −12 eV. A shell may have gaps between its marks, so its centre is a mean and needn't be a level. Weight in a distant band can pull a mark far out, and the centre too.", "The shares of the highest filled and the lowest empty state are means over any states that are degenerate with them. Those within 0.3 eV can differ, since a flatter band nearby can outweigh that state.", "The rest of the states lies in shells that aren't named, such as most elements' outer s, or in no orbital, as between the atoms.", "The remaining notes are on the crystal's structure and ground state.", "In a crystal of molecules, the gap in r²SCAN+rVV10 was typically 35 to 45% narrower than by G₀W₀ in our tests."], "structure": {"cell": {"a": 6.924, "b": 6.603, "c": 7.637, "beta": 96.13}, "sites": [["C", "2e", 0.0812, 0.25, 0.3316], ["C", "2e", 0.2179, 0.25, 0.198], ["C", "4f", 0.1098, 0.6376, 0.7041], ["H", "2e", 0.0095, 0.25, -0.0159], ["H", "2e", 0.1497, 0.25, 0.4658], ["H", "2e", 0.2492, 0.25, 0.9354], ["H", "2e", 0.4533, 0.25, 0.3816], ["H", "2e", 0.5022, 0.25, 0.1583], ["H", "4f", 0.1358, 0.56, 0.8291], ["H", "4f", 0.1598, 0.5618, 0.592], ["N", "2e", 0.1544, 0.25, 0.0287], ["N", "2e", 0.4056, 0.25, 0.2502], ["N", "2e", 0.4565, 0.25, 0.7772], ["N", "2e", 0.5453, 0.25, 0.6329], ["N", "2e", 0.5903, 0.25, 0.9131], ["N", "2e", 0.7343, 0.25, 0.6796], ["N", "2e", 0.7614, 0.25, 0.8526]], "relaxed_in": "r²SCAN+rVV10", "starting_structure": "a measured one from the Crystallography Open Database"}, "values": {"filled_shells": {"C 2p": {"electrons_per_atom": 2.8, "centre_eV": -3.91, "lower_mark_eV": -8.8, "upper_mark_eV": -0.8}, "H 1s": {"electrons_per_atom": 0.6, "centre_eV": -5.76, "lower_mark_eV": -9.4, "upper_mark_eV": -2.2}, "N 2p": {"electrons_per_atom": 3.5, "centre_eV": -3.77, "lower_mark_eV": -9.9, "upper_mark_eV": -0.5}}, "shares_within_0.3_eV_of_the_valence_band_top_percent": {"N 2p": 95, "C 2p": 3, "the rest": 1}, "shares_within_0.3_eV_of_the_conduction_band_bottom_percent": {"N 2p": 57, "C 2p": 34, "H 1s": 1, "the rest": 8}, "shares_of_the_highest_filled_state_percent": {"N 2p": 95, "C 2p": 4, "the rest": 1}, "shares_of_the_lowest_empty_state_percent": {"N 2p": 47, "C 2p": 41, "H 1s": 2, "the rest": 9}}, "ground_state": {"method": "r²SCAN+rVV10", "program": "our DFT code", "energy_above_hull_meV_per_atom": 237, "magnetic_order": "none"}, "notes_on_the_results": {"notes": ["The remaining notes are on the crystal's structure and ground state.", "Its volume ends 8% smaller than in the measured structure from which it began. The calculation leaves out thermal and zero-point expansion."]}, "run_times": {"this_property": ["Our DFT code, r²SCAN+rVV10 single point with density of states (40 atoms, 4×4×4 k-mesh, 576-point k-mesh for the density of states): 39 s on 16 vCPUs (AMD EPYC)."]}}